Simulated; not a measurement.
{"title": "Rh dissolved in ZrC", "series": ["Guests in ZrC, between the sites", "Guests in ZrC, on the C site", "Guests in ZrC, on the Zr site", "Rh in conducting carbides, between the sites", "Rh in conducting carbides, on a metal's site", "Rh in conducting carbides, on a non-metal's site"], "method": "Plane-wave PAW DFT in our DFT code, in a neutral periodic cell of the ideal crystal, of fixed size, at 0 K, with no zero-point energy or spin–orbit coupling. The learned potential PET-OMat-S 1.0 proposed starting structures, and gives none of the values. r²SCAN relaxed them with quicker settings: a 2×2×2 k-mesh, a smearing of 0.2 eV, coarser grids, larger cores for a host's late metals, and plane waves that fade out around 390 eV. r²SCAN's energies are single points at those structures, on a 5×5×5 mesh (interpolated from a coarser one) with that cutoff at 450 eV and a search for lower electronic and magnetic states, and are extrapolated from a smearing of 0.1 eV to none. PBEsol, RPBE and optB86b-vdW gave single points on the coarse mesh, with spin only where r²SCAN has moments and with those structures stretched to each one's own lattice, and take r²SCAN's correction for the mesh.", "definitions": "A solution energy is that of putting one guest atom in the crystal, and is positive where that costs energy. The guest comes from face-centred cubic Rh. A removed host atom goes to a reservoir at either of two limits. Each is where the host meets that pure element (hexagonal close-packed Zr; diamond) or, if that comes first, where the other element's vacancies cost nothing. Each method has its own limits, which are named as in r²SCAN. These are outer bounds, which ignore antisites, the host's other compounds and any that the guest would form. A relaxation volume is by how much the defect would swell a free crystal, from the cell's pressure. The strain energy is roughly what that swelling would take off the solution energy, and hasn't been taken off. A route's highest saddle includes the making of any vacancy, and so is its activation energy in equilibrium, along its easiest direction. Routes and sites that aren't listed aren't compared, and may be lower.", "known_errors": "These solution energies haven't been checked against measurements. Interstitials' barriers in compounds haven't been checked against measurements. In compounds, activation energies were on average 51% off the measured ones, and 9 of 10 were too high. That misses our mark for the values. In tests, a final mesh 1.6 times as dense moved 9 solution energies by 0.03 eV on average (0.9% of their size, and 0.06 eV at most). Cells of twice the size moved 15 solution energies by 0.05 eV on average (1.4% of their size, and 0.19 eV at most). VASP in our DFT code's place moved 9 solution energies by 0.01 eV on average (0.3% of their size, and 0.03 eV at most).", "doubts": ["Some of these results are doubtful; see the notes after them."], "host": {"name": "ZrC", "structure": "rock salt", "space_group": "Fm-3m (225)", "r²SCAN lattice constants, Å": [4.712, 4.712, 4.712], "r²SCAN bulk modulus, GPa": 230, "supercell": "128 sites, at least 13.33 Å from their images", "formation energy, eV per atom": {"r²SCAN": -1.06, "PBEsol": -0.93, "RPBE": -0.92, "optB86b-vdW": -0.99}, "r²SCAN mean Bader charges, e": {"Zr": 2.0, "C": -2.0}, "r²SCAN chemical potentials, in eV from the pure elements'": {"Zr-rich (where C vacancies cost nothing)": {"Zr": -0.98, "C": -1.14}, "C-rich": {"Zr": -2.13, "C": 0.0}}}, "sites": {"on the Zr site": {"solution energy, eV": {"against pure Zr": {"r²SCAN": 4.62, "PBEsol": 4.5, "RPBE": 4.32, "optB86b-vdW": 4.47}, "Zr-rich (where C vacancies cost nothing)": {"r²SCAN": 3.63, "PBEsol": 3.6, "RPBE": 3.35, "optB86b-vdW": 3.68}, "C-rich": {"r²SCAN": 2.49, "PBEsol": 2.63, "RPBE": 2.48, "optB86b-vdW": 2.5}}, "agreement": "r²SCAN, PBEsol, RPBE and optB86b-vdW put its value against pure Zr from 4.32 to 4.62 eV, a spread of 6% of r²SCAN's value.", "in r²SCAN": {"guest's nearest atoms' distances, Å": {"C": [2.35, 2.35, 2.35, 2.36, 2.36, 2.36]}, "guest's Bader charge, e": 0.47, "guest's Bader volume, Å³": 14.9, "guest's moment, μB": 0.0, "relaxation volume, Å³": -5.7, "those distances in the perfect crystal, Å": {"C": [2.36, 2.36, 2.36, 2.36, 2.36, 2.36]}, "guest's distance from the site, Å": 0.0, "largest move of a host atom, Å": 0.03, "strain energy of the fixed cell, eV": 0.01, "atoms around the guest (x y z from it, Å)": "C 0.00 -2.35 0.00; C -2.35 0.00 0.00; C 0.00 0.00 -2.35; C 2.36 0.00 0.00; C 0.00 0.00 2.36; C 0.00 2.36 0.00; Zr 0.00 -2.34 -2.34; Zr 2.34 -2.34 0.00; Zr -2.34 -2.34 0.00; Zr 2.34 0.00 -2.34; Zr 0.00 -2.34 2.34; Zr -2.34 0.00 -2.34; Zr 0.00 2.34 -2.34; Zr -2.34 0.00 2.34; Zr -2.34 2.34 0.00; Zr 2.34 0.00 2.34; Zr 2.34 2.34 0.00; Zr 0.00 2.34 2.34"}}, "on the C site": {"solution energy, eV": {"against pure C": {"r²SCAN": 4.32, "PBEsol": 4.42, "RPBE": 4.2, "optB86b-vdW": 4.36}, "Zr-rich (where C vacancies cost nothing)": {"r²SCAN": 3.17, "PBEsol": 3.46, "RPBE": 3.33, "optB86b-vdW": 3.17}, "C-rich": {"r²SCAN": 4.32, "PBEsol": 4.42, "RPBE": 4.2, "optB86b-vdW": 4.36}}, "agreement": "r²SCAN, PBEsol, RPBE and optB86b-vdW put its value against pure C from 4.20 to 4.42 eV, a spread of 5% of r²SCAN's value.", "in r²SCAN": {"guest's nearest atoms' distances, Å": {"Zr": [2.52, 2.52, 2.52, 2.52, 2.52, 2.52]}, "guest's Bader charge, e": -1.48, "guest's Bader volume, Å³": 20.1, "guest's moment, μB": 0.0, "relaxation volume, Å³": 14.1, "those distances in the perfect crystal, Å": {"Zr": [2.36, 2.36, 2.36, 2.36, 2.36, 2.36]}, "guest's distance from the site, Å": 0.01, "largest move of a host atom, Å": 0.17, "strain energy of the fixed cell, eV": 0.09, "atoms around the guest (x y z from it, Å)": "Zr -2.52 0.00 0.01; Zr 0.01 0.00 -2.52; Zr 0.01 2.52 0.01; Zr 0.01 -2.52 0.01; Zr 0.01 0.00 2.52; Zr 2.52 0.00 0.01; C -2.36 0.00 -2.36; C 0.01 -2.37 -2.36; C 0.01 2.37 -2.37; C -2.37 -2.37 0.01; C -2.37 2.37 0.01; C 2.38 0.00 -2.37; C 2.38 2.37 0.01; C -2.37 0.00 2.38; C 0.01 2.37 2.38; C 2.38 -2.38 0.01; C 0.01 -2.38 2.38; C 2.38 0.00 2.38"}}, "added, as an interstitial": {"solution energy, eV": {"r²SCAN": 6.33, "PBEsol": 6.25, "RPBE": 6.08, "optB86b-vdW": 6.37}, "agreement": "r²SCAN, PBEsol, RPBE and optB86b-vdW put it from 6.08 to 6.37 eV, a spread of 5% of r²SCAN's value.", "in r²SCAN": {"form": "The guest is on a site of C, 0.14 Å from its centre. An atom of C (2.1 Å from the guest) lies off the sites, 1.51 Å from an atom of C.", "guest's nearest atoms' distances, Å": {"C": [2.1], "Zr": [2.54, 2.54, 2.55, 2.55, 2.59, 2.63]}, "guest's Bader charge, e": -1.11, "guest's Bader volume, Å³": 18.6, "guest's moment, μB": 0.0, "relaxation volume, Å³": 20.6, "atoms around the guest (x y z from it, Å)": "C 1.05 1.48 1.05; Zr -2.54 -0.14 0.01; Zr 0.01 -0.14 -2.54; Zr 0.05 -0.23 2.54; Zr 2.54 -0.23 0.05; Zr -0.25 2.56 -0.25; Zr 0.02 -2.63 0.02; C 0.19 2.13 2.11; C 2.11 2.13 0.18; C -2.44 2.26 -0.01; C -0.01 2.26 -2.44; C -2.35 -0.13 -2.35; C -2.35 -0.14 2.37; C 2.37 -0.14 -2.35; C -2.36 -2.50 0.02; C 0.02 -2.50 -2.36; C 0.02 -2.52 2.38; C 2.39 -2.52 0.02; C 2.46 -0.21 2.46", "strain energy of the fixed cell, eV": 0.18}}}, "compared": {"Zr-rich (where C vacancies cost nothing)": {"lowest of these sites": {"r²SCAN": "C site", "PBEsol": "C site", "RPBE": "C site", "optB86b-vdW": "C site"}, "each route's highest saddle over the guest on its lowest site, or in a pair with a vacancy where that lies lower, eV": {"as an interstitial": {"r²SCAN": 4.85, "PBEsol": 4.72, "RPBE": 4.52, "optB86b-vdW": 4.95}, "by Zr vacancies": {"r²SCAN": 11.48, "PBEsol": 11.18, "RPBE": 10.03, "optB86b-vdW": 11.86}, "by C vacancies": {"r²SCAN": 2.76, "PBEsol": 2.55, "RPBE": 2.43, "optB86b-vdW": 2.7}}, "such a pair's depth under the lowest site, with its vacancy paid for and with no clusters, eV": {"on C sites": {"r²SCAN": 0.29, "PBEsol": 0.33, "RPBE": 0.3, "optB86b-vdW": 0.31}}, "lowest of these routes": {"r²SCAN": "by C vacancies", "PBEsol": "by C vacancies", "RPBE": "by C vacancies", "optB86b-vdW": "by C vacancies"}}, "C-rich": {"lowest of these sites": {"r²SCAN": "Zr site", "PBEsol": "Zr site", "RPBE": "Zr site", "optB86b-vdW": "Zr site"}, "each route's highest saddle over the guest on its lowest site, eV": {"as an interstitial": {"r²SCAN": 5.24, "PBEsol": 5.22, "RPBE": 5.07, "optB86b-vdW": 5.32}, "by Zr vacancies": {"r²SCAN": 9.59, "PBEsol": 9.74, "RPBE": 8.83, "optB86b-vdW": 9.85}, "by C vacancies": {"r²SCAN": 5.45, "PBEsol": 4.98, "RPBE": 4.73, "optB86b-vdW": 5.44}}, "lowest of these routes": {"r²SCAN": "as an interstitial", "PBEsol": "by C vacancies", "RPBE": "by C vacancies", "optB86b-vdW": "as an interstitial"}}}, "notes_on_the_results": {"doubts": ["The route by Zr vacancies has doubts, which its own record lists."]}, "run_times": ["r²SCAN relaxation of the perfect supercell, in our DFT code (128 atoms): 56 s on 16 vCPUs (AMD EPYC).", "r²SCAN single points at the full cutoff, on the fine mesh with a search for lower electronic states, and on the coarse mesh, in our DFT code (128 atoms): 455 s on 16 vCPUs (AMD EPYC).", "single points in PBEsol, RPBE, optB86b-vdW, in our DFT code (128 atoms): 121 s on 8 vCPUs (AMD EPYC).", "relaxations of a reference crystal or molecule in each functional, in our DFT code, 8 runs (1 to 8 atoms): 5 to 15 s each on 8 vCPUs (AMD EPYC).", "a search for single sites' forms with the learned potential PET-OMat-S 1.0, which only proposes structures, 2 runs (128 atoms): 67 to 68 s each on 4 vCPUs (Intel Xeon).", "r²SCAN relaxations of one site, in our DFT code, 2 runs (128 atoms): 204 to 264 s each on 8 vCPUs (AMD EPYC 9755).", "r²SCAN single points at the full cutoff, on the fine mesh with a search for lower electronic states, and on the coarse mesh, in our DFT code, 5 runs (128 to 129 atoms): 28 to 52 s each on one H100.", "single points in PBEsol, RPBE, optB86b-vdW, in our DFT code, 3 runs (128 to 129 atoms): 10 to 25 s each on one H100.", "a search for forms and paths with the learned potential PET-OMat-S 1.0, which only proposes structures (129 atoms): 634 s on 8 vCPUs (Intel Xeon).", "a stretch of the search for the lowest path, which is many r²SCAN relaxations and elastic bands, in our DFT code (129 atoms): 140 s on one H100."]}